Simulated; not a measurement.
{"material": "amorphous W₆₀B₄₀", "nominal_atomic_percent": {"B": 40.0, "W": 60.0}, "how_its_cells_were_made": "The learned potential PET-MAD-S 1.6 cooled 6 melts of about 100 atoms (starting temperature 4500 K) at 120 K/ps, with its pressure corrected to DFT's, to 45% of their starting temperature, and then to 300 K in a few ps. VASP, in r²SCAN at one k-point, without spin, then relaxed each glass's atoms and volume at 0 K. So fast a quench leaves more disorder than a real glass has, and the composition may really crystallise or unmix.", "cell": "Number 2 of 6. One cell's values scatter about the glass's.", "atoms_in_the_cell": {"B": 40, "W": 60}, "structure": {"method": "A learned potential's quench, relaxed in r²SCAN by VASP.", "cubic_cell_side_angstrom": 10.635, "positions_angstrom": {"B": [[8.25, 8.54, 0.73], [8.24, 3.5, 8.13], [2.94, 0.33, 8.25], [6.51, 4.58, 3.0], [5.92, 8.06, 1.3], [5.47, 9.56, 0.52], [9.74, 0.89, 6.43], [6.17, 1.37, 9.47], [3.94, 4.66, 4.78], [4.56, 10.05, 5.02], [7.8, 4.75, 0.42], [0.33, 7.9, 8.02], [9.82, 2.19, 2.33], [5.54, 5.69, 4.15], [2.67, 6.49, 9.29], [2.86, 6.7, 1.77], [0.45, 4.87, 0.61], [3.77, 7.28, 8.22], [4.12, 1.12, 2.41], [1.23, 9.44, 0.52], [6.45, 1.53, 6.21], [10.14, 0.19, 8.13], [10.17, 4.9, 4.2], [7.31, 7.7, 6.46], [3.34, 9.07, 4.4], [8.86, 6.87, 6.25], [2.93, 5.0, 2.9], [9.46, 6.51, 3.23], [2.14, 2.02, 0.66], [0.2, 6.2, 8.33], [7.02, 4.47, 9.44], [2.15, 2.32, 5.82], [1.26, 3.55, 6.89], [9.42, 0.69, 3.2], [9.45, 0.84, 9.58], [3.66, 2.82, 4.98], [3.88, 2.24, 1.04], [2.1, 2.21, 7.94], [1.9, 8.47, 5.05], [1.12, 8.69, 6.64]], "W": [[9.45, 4.83, 9.49], [1.69, 4.51, 4.92], [10.29, 2.47, 8.07], [0.16, 7.13, 4.98], [2.17, 8.87, 8.91], [2.72, 0.78, 4.16], [4.8, 6.07, 6.32], [1.31, 0.38, 6.74], [5.69, 3.84, 0.55], [0.89, 6.02, 2.6], [1.14, 0.64, 9.68], [3.48, 3.88, 6.98], [6.01, 2.99, 7.98], [6.33, 9.81, 6.51], [9.37, 9.2, 6.86], [7.33, 9.75, 9.65], [7.91, 0.98, 7.85], [2.01, 6.45, 7.01], [3.83, 2.22, 9.44], [7.24, 9.77, 2.41], [8.32, 2.89, 5.95], [4.17, 1.17, 6.55], [7.99, 2.51, 10.22], [1.17, 3.35, 2.49], [3.25, 10.61, 0.62], [2.8, 4.43, 0.68], [4.92, 6.04, 1.96], [7.23, 5.45, 7.44], [10.05, 9.13, 9.85], [9.12, 4.37, 2.21], [4.6, 5.26, 9.11], [8.15, 0.38, 4.93], [9.06, 0.39, 1.01], [5.67, 8.0, 4.55], [8.84, 7.23, 8.51], [5.69, 0.97, 4.1], [8.34, 8.28, 4.49], [7.57, 2.39, 2.89], [1.26, 7.11, 0.22], [0.84, 0.64, 2.15], [4.55, 9.49, 2.62], [4.44, 3.27, 2.9], [0.12, 9.99, 4.57], [1.59, 4.52, 8.96], [7.39, 6.85, 2.42], [7.97, 5.37, 4.68], [3.18, 6.83, 4.2], [10.06, 4.87, 6.57], [4.87, 10.25, 9.03], [6.78, 6.59, 10.29], [5.88, 7.81, 8.19], [9.39, 6.59, 0.76], [5.86, 3.58, 5.23], [0.06, 2.18, 4.75], [5.96, 1.09, 1.06], [1.99, 8.76, 2.57], [10.03, 8.65, 2.24], [3.55, 8.89, 6.61], [4.04, 7.82, 0.03], [0.05, 2.69, 0.18]]}}, "density": {"method": "The volume that VASP's r²SCAN gave after the learned potential's quench.", "known_error": "Against 31 measured amorphous metals it was 3% high on average, and its root-mean-square error in a change was 9%.", "g_per_cm3": 15.8}, "resistivity": {"method": "Calculated by the Kubo–Greenwood formula, in r²SCAN without spin, by our plane-wave PAW DFT code, at 500 eV on a shifted 3×3×3 mesh. The formula's delta function is broadened to a half-width of 0.1 eV at 1/e of its height. The conductivity is averaged over the axes. The structure is VASP's relaxed one, with no thermal motion, so the temperature enters only by the Fermi function. Spin–orbit coupling, localisation beyond the cell, and a real sample's impurities, voids and surfaces are left out.", "known_error": "It narrowly missed our bar on 93 measured amorphous metals with under 40% of Mn, Fe and Co. It was about 10% low on average, and the root-mean-square error of the logarithm was 26% (32% among films), against 53% for one constant. By a split made afterwards, the 71 that are based on transition metals give 21% against 28%, with 83% of clearly different pairs in the right order, where our bar is 85%. All ten that measure over 300 µΩ cm came out at 0.4 to 0.7 of that. Only one of the 93 held nitrogen, and none was a boride or phosphide of an early transition metal.", "cautions": ["Some of these results are doubtful; see the notes after them."], "at_300_k_microohm_cm": 170.0, "at_other_broadenings_microohm_cm": {"0.05 eV": 177.0, "0.2 eV": 159.0, "0.4 eV": 149.0}, "notes_on_the_results": {"cautions": ["In this cell, the program found no broadening at which the conductivity is level at 300 K.", "Among the checked alloys that were calculated at 100 to 200 µΩ cm, one constant did as well as this method (22%), so a small difference from another such alloy may not be real."]}}, "density_of_states": {"method": "Our sums over the same levels, in r²SCAN without spin, by our plane-wave PAW DFT code, each broadened by exp(−x²/s²) with s = 0.15 eV, and counting both spins.", "known_error": "It wasn't checked against measurements. A measured Sommerfeld coefficient is larger than the bare one, by the electrons' coupling to vibrations and spins.", "at_the_fermi_level_per_ev_and_atom": 0.4}, "run_times": ["r²SCAN ground state and Kubo–Greenwood sums in our DFT code (100 atoms): 119 s on 16 vCPUs (AMD EPYC)."]}